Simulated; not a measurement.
{"formula": "FeAlGe", "space_group": "I4mm", "property": "magnetic ground state among collinear orders", "method": {"name": "r²SCAN", "program": "dft", "known_error": "On metals of V to Ni other than oxides and halides in our tests, it told rightly whether a magnet has a net moment or is an antiferromagnet in 82 of 96, made strong magnets' net moments 14% too large on average, and gave moments to 13 of 22 that have no magnetic order. Its competing phases and elements may have used any of our builds. Put on one zero, their energies agreed within 0.13 meV per atom in nine of ten, but about one magnetic run in fifty ended in another state."}, "notes": ["The moments are spins alone, and a site's is that within a sphere whose radius is about 0.4 of its atom's shortest bond.", "r²SCAN puts the magnetic metals Cr, Fe and Co too low in energy beside many of their compounds, so one that has been made can seem unstable, most of all where that element is among its competing phases.", "Plain r²SCAN's moments in the antiferromagnetic metals that we tested were about right where the measured ones are large, but 1 to 2 μB too high where those are about 2 μB or less. Plain r²SCAN also gives moments, small or large, to many metals that have no magnetic order."], "caution": "Some of these results are doubtful; see the notes after them.", "structure": {"cell": {"a": 3.164, "c": 7.848}, "sites": [["Fe", "2a", 0, 0, 0], ["Al", "2a", 0, 0, 0.3346], ["Ge", "2a", 0, 0, 0.6525]], "relaxed_in": "r²SCAN", "starting_structure": "a calculated one from the Alexandria database"}, "values": {"magnetic_order": "antiferromagnetic", "kind_of_order_is_decided_in_this_method": true, "net_moment_μB_per_formula_unit": 0.0, "site_moments_μB": {"Fe": [1.56, -1.56]}, "list_of_orders": [{"order": "the ground state's order (spins opposed in none of the Fe–Fe pairs at 3.15 Å, none at 4.46 Å and all at 4.50 Å)", "energy_meV_per_magnetic_atom": -16.6}, {"order": "spins opposed in none of the Fe–Fe pairs at 3.15 Å, none at 4.46 Å and half at 4.50 Å", "energy_meV_per_magnetic_atom": -10.9}, {"order": "parallel spins", "energy_meV_per_magnetic_atom": 0}, {"order": "spins opposed in half of the Fe–Fe pairs at 3.15 Å, half at 4.46 Å and 1/4 at 4.50 Å", "energy_meV_per_magnetic_atom": 73}, {"order": "spins opposed in all of the Fe–Fe pairs at 3.15 Å, none at 4.46 Å and half at 4.50 Å", "energy_meV_per_magnetic_atom": 224}]}, "ground_state": {"method": "r²SCAN", "program": "dft", "energy_above_hull_meV_per_atom": 122}, "notes_on_the_results": {"notes": ["By their coarse meshes of k-points, the list's energies can be several meV off.", "Another structure of this formula, one built by analogy with a form of MnAlGe, in space group P4/nmm, lies 57 meV per atom below the crystal.", "Spins are parallel out to 4.47 Å, and opposed in all of the Fe–Fe pairs at 4.52 Å and in none at 6.33 Å. The spins form alternating (001) layers, 3.9 Å apart.", "This is the lowest state found from 12 collinear starts. The list's distances and energies, per Fe, are from rougher runs with fewer k-points, on the structure relaxed from parallel spins. With the two compared states relaxed and with the full k-points, this state lies 15.8 meV per Fe below parallel spins. The list leaves out further states, from +77 up."]}}